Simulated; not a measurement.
{"formula": "YAu2Al", "space_group": "R-3m", "property": "optical response and colour of a metal", "method": {"name": "r²SCAN", "program": "dft", "known_error": "In our tests on 21 metals, its reflectance near 633 nm missed the measured one by 4 percentage points in the median, but by 19 to 28 in copper, TiN and AuAl₂, and in an earlier test by 38 in VN."}, "notes": ["The spectrum is that of independent particles, without local fields or spin–orbit coupling. The free electrons' damping isn't calculated, but taken as 0.1 eV. The transitions between bands are smeared by 0.1 eV, and their lifetimes, which would smooth peaks and dips, are left out.", "A reflectance is a flat surface's at normal incidence, and the colour is that of its mirror reflection in daylight. They and ε are means over polarisations. The film is free-standing and has that mean ε, and the sunlight is AM1.5G. The sphere is far smaller than the wavelength, and a value for a range is a mean over photon energy. The dip is the lowest clear local minimum from 390 to 750 nm, and its place is only rough.", "r²SCAN puts the filled d bands of Au too high, so any transitions from them begin too low, in a true metal by some tenths of an eV.", "The lowest plasmon is taken as the first energy at which ε₁ rises through zero with an ε₂ under 2, or under 5 if that zero is sharp. The strongest peak of energy loss can lie far higher."], "structure": {"cell": {"a": 4.484, "c": 13.951}, "sites": [["Y", "3a", 0, 0, 0], ["Au", "6c", 0, 0, 0.2197], ["Al", "3b", 0, 0, 0.5]], "relaxed_in": "r²SCAN", "starting_structure": "a calculated one from the Alexandria database"}, "values": {"unscreened_plasma_energy_of_free_electrons_eV": 6.39, "least_unscreened_plasma_energy_over_polarisations_eV": 5.19, "polarisation_of_plasmon_and_onset": "across c", "lowest_plasmon_eV": 2.5, "interband_onset_eV": null, "width_of_clear_window_above_plasmon_eV": 0.0, "reflectance_percent": {"450 nm": 34, "550 nm": 61, "633 nm": 69, "650 nm": 70}, "permittivity_at_633_nm": {"ε1": -8.9, "ε2": 8.4}, "dip_in_reflectance": {"wavelength_nm": 480, "reflectance_percent": 30}, "interband_ε2": {"0.5 eV": 60, "0.75 eV": 36, "1 eV": 23, "1.25 eV": 16, "1.5 eV": 10, "2 eV": 7.6, "3 eV": 10, "5 eV": 7.7}, "plasmonic_quality_−ε1/ε2_at_633_nm": 1.1, "colour_CIELAB": {"L*": 81, "a*": 5, "b*": 27, "C*": 28}, "sunlight_absorbed_by_an_opaque_piece_percent": 32, "daylight_through_a_10_nm_film_percent": 51, "width_of_hyperbolic_range_eV": 0.0, "absorption_of_a_small_sphere_in_water_um2_per_um3": {"400 to 700 nm": 28, "700 to 1350 nm": 4.2}, "mean_interband_ε2_from_800_to_2500_nm": 26}, "ground_state": {"method": "r²SCAN", "program": "dft", "energy_above_hull_meV_per_atom": 71, "magnetic_order": "none"}, "notes_on_the_results": {"notes": ["The free electrons' plasma energy is 6.39 eV (6.9 across c and 5.2 along c). The plasmon is given for light polarised across c, where the crystal conducts best. With the transitions between bands, the lowest plasmon lies at 2.50 eV, where that polarisation's ε₁ rises through zero and ε₂, with the free electrons' part, is 3.6. With such a loss a zero counts only if its width is under a fifth of its energy, and this one's width is 0.40 eV. By axis, the lowest plasmons are: 2.50 eV across c and none under 8 eV (a zero at 5.04 eV is too damped) along c.", "Up to 8 eV, the mean ε₂ of the transitions between bands has a local peak of 10 at 3.1 eV. For light polarised across c, the ε₂ of the transitions between bands is already over 1 at 0.3 eV, the lowest energy that is looked at, so no onset is given. It is over 1 at the plasmon, so no clear window, in which it would stay under 1, opens there.", "At 633 nm, by axis, ε is −10 + 6.5i across c and −6.5 + 12i along c. Depending on the polarisation, it reflects 74% across c and 59% along c, a contrast of 15 points.", "Between 0.5 and 5 eV, a small sphere of it in water absorbs with its most prominent peak at 2.34 eV, where its cross-section for each volume is 58 μm² per μm³ and ε is −3.1 + 3.4i for the polarisation that absorbs most. The sphere's plasmon needs ε₁ near −3.5 and a small ε₂.", "From 5.05 eV to 7.68 eV, ε₁ is negative for one polarisation and positive for another, and that is the widest of several such stretches. But to count as hyperbolic it has to be larger in size than ε₂ in both, and no such range is 0.05 eV wide. Within that stretch it comes nearest at 6.88 eV, where ε is −1.9 + 4.2i across c and 0.82 + 4.5i along c.", "The remaining notes are on the crystal's structure and ground state.", "Another structure of this formula, one from Alexandria in space group P6_3/mmc, lies 55 meV per atom below the crystal."]}, "run_times": {"this_property": ["r²SCAN single point with independent-particle optics (4 atoms, 800 k-points, 56 bands, k·p interpolation between the k-points): 49 s on 4 vCPUs (Intel Xeon)."]}}